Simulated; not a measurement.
{"formula": "La8MgZn2", "space_group": "C2/m", "property": "relaxed structure and formation energy", "method": {"name": "r²SCAN", "program": "dft", "known_error": "On alloys and other crystals with few anions or none in our tests, it missed measured formation enthalpies by 0.05 eV per atom and volumes by 1.5% on average. Its competing phases and elements may have used any of our builds. Put on one zero, their energies agreed within 0.13 meV per atom in nine of ten, but about one magnetic run in fifty ended in another state."}, "notes": ["The hull is built from a list of measured and predicted phases of these elements, in the same method. Most of those were relaxed by a learned potential and then loosely by DFT, which in a few left the potential's cell as it was.", "The states at the Fermi level are averaged over about 0.1 eV.", "A label such as La1 counts that element's sites, in the structure's order.", "The formation energy is relative to double hcp La, hcp Mg and hcp Zn.", "Our list of phases has no other structure of this formula, so none was compared."], "values": {"formation_energy_eV_per_atom": -0.13, "energy_above_hull_meV_per_atom": 31, "cohesive_energy_eV_per_atom": 3.41, "band_gap_eV": 0.0, "states_at_fermi_level_per_eV_per_atom": 0.97, "unenhanced_sommerfeld_coefficient_mJ_per_K2_per_mol_of_atoms": 2.29, "density_g_per_cm3": 5.9, "volume_Å3_per_atom": 32.38, "magnetic_order": "none", "dimensions_of_bonding": 3, "is_polar": false, "nearest_neighbours_Å": {"La–Zn": 3.17, "La–Mg": 3.3}, "neighbours": {"La1": "3 Zn (1 at 3.28 and 2 at 3.35 Å), 1 Mg at 3.54 Å and 9 La at 3.68 to 3.94 Å", "La2": "1 Zn at 3.17 Å, 1 Mg at 3.30 Å and 9 La at 3.37 to 3.94 Å", "La3": "3 Zn (1 at 3.17 and 2 at 3.30 Å), 2 Mg at 3.56 Å and 8 La at 3.68 to 3.98 Å", "La4": "1 Zn at 3.20 Å and 10 La at 3.40 to 3.98 Å", "Mg": "8 La (2 at 3.30, 2 at 3.54 and 4 at 3.56 Å)", "Zn": "8 La at 3.17 to 3.35 Å"}, "shortest_distances_of_other_pairs_Å": {"Zn–Zn": 3.85}, "lowest_mixture_of_other_formulas": [{"formula": "La2Zn", "space_group": "I4/mmm", "share_of_atoms": 0.545, "formation_energy_eV_per_atom": -0.242, "structure_is_by_analogy": true}, {"formula": "La4Mg", "space_group": "I4/mmm", "share_of_atoms": 0.455, "formation_energy_eV_per_atom": -0.065, "structure_is_from": "the Materials Project"}], "energy_above_that_mixture_meV_per_atom": 31}, "structure": {"cell": {"a": 16.814, "b": 5.542, "c": 8.887, "beta": 120.65}, "sites": [["La", "4i", 0.1024, 0, 0.46], ["La", "4i", 0.1853, 0, 0.9622], ["La", "4i", 0.3518, 0, 0.7829], ["La", "4i", 0.4274, 0, 0.2718], ["Mg", "2a", 0, 0, 0], ["Zn", "4i", 0.2702, 0, 0.373]], "relaxed_in": "r²SCAN", "before_relaxation": {"source": "a calculated one from the Alexandria database", "space_group": "C2/m", "cell": {"a": 16.71, "b": 5.58, "c": 8.864, "beta": 120.82}, "sites": [["La", "4i", 0.1004, 0, 0.4601], ["La", "4i", 0.1851, 0, 0.9602], ["La", "4i", 0.3545, 0, 0.7866], ["La", "4i", 0.4273, 0, 0.2717], ["Mg", "2a", 0, 0, 0], ["Zn", "4i", 0.2689, 0, 0.374]]}}, "notes_on_the_results": {"notes": ["DFT reaches this structure both by itself and after a learned potential has taken the relaxation's first steps. No distortion of lower symmetry was looked for, except any that an order of spins or orbitals brings, so the crystal may be unstable against one.", "No lower state came from starting with parallel or opposed spins."]}, "run_times": {"relaxation_and_ground_state": ["The learned potential PET-MAD, first guess at the structure, which DFT may not use (11 atoms): 15 s on 4 vCPUs (AMD EPYC).", "r²SCAN single point, 4 runs (11 atoms): from 21 s (108 k-points, light settings) to 57 s (36 k-points, spin-polarised) on 4 vCPUs (AMD EPYC), summing to 2.3 min.", "r²SCAN single point, 17 runs: from 16 s to 30 s (both of those: 11 atoms, 108 k-points, spin-polarised, light settings) on 16 vCPUs (AMD EPYC), summing to 6.0 min.", "r²SCAN relaxation, 2 runs (11 atoms): 10 s (45 k-points, 4 steps) and 26 s (120 k-points, 8 steps) on 16 vCPUs (AMD EPYC).", "r²SCAN single point with band energies (11 atoms, 120 k-points, bands at 180 k-points): 33 s on 16 vCPUs (AMD EPYC).", "Together these used 2.1 vCPU-hours."]}}